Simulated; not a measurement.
{"formula": "W2Ir9Pd", "space_group": "P4/mmm", "property": "Bader charges", "method": {"name": "r²SCAN, with Bader's analysis of the density", "program": "our DFT code", "known_error": "In our tests on over 100 crystals, our DFT code's and VASP's mean charges of an element differed by 0.01 e in the median, and by about 0.3 e at most, in perchlorates, where our DFT code's match a calculation with all the electrons."}, "notes": ["Sites are numbered by element in the order of the structure's list, and are given only where an element's atoms differ by 0.05 e or more.", "A Bader charge is not an oxidation state: in a salt it's usually smaller, and in an alloy it also counts how the atoms share the space.", "Our own script averages the atoms' charges, and gives any maximum of the density on a bond between two like atoms of a non-metal or metalloid to those atoms.", "Electrons between the atoms, as in an electride, count as an atom's unless the density has a maximum there.", "The values leave out spin–orbit coupling."], "structure": {"cell": {"a": 3.872, "c": 11.573}, "sites": [["W", "2g", 0, 0, 0.3268], ["Ir", "1c", 0.5, 0.5, 0], ["Ir", "2e", 0, 0.5, 0.5], ["Ir", "2h", 0.5, 0.5, 0.3352], ["Ir", "4i", 0, 0.5, 0.1724], ["Pd", "1a", 0, 0, 0]], "relaxed_in": "r²SCAN", "starting_structure": "a calculated one from the Alexandria database"}, "values": {"mean_charges_e": {"W": 1.39, "Ir": -0.31, "Pd": 0.03}, "charges_of_unlike_sites_e": {"Ir1": -0.13, "Ir2": -0.42, "Ir3": -0.39, "Ir4": -0.26}, "mean_basin_volumes_Å3": {"W": 11.7, "Ir": 15.2, "Pd": 13.4}}, "ground_state": {"method": "r²SCAN", "program": "our DFT code", "energy_above_hull_meV_per_atom": 26, "magnetic_order": "none"}, "run_times": {"this_property": ["Our DFT code, r²SCAN single point with Bader charges (12 atoms, 486 k-points): 40 s on 4 vCPUs (AMD EPYC)."]}}